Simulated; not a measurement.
{"conductor": "CoSi2 (fluorite)", "boundary": "Σ3 (110) twist boundary", "disorientation_deg": 60.0, "series": ["The resistance of grain boundaries in CoSi2 (fluorite): twist on (110)", "The resistance of the Σ3 (110) twist boundary in cubic conductors"], "method": "Landauer transmission at zero bias between two semi-infinite perfect crystals, from plane-wave PAW DFT in our DFT code, in r²SCAN, PBEsol and LAK (the meta-GGA of Lebeda, Aschebrock and Kümmel), all on one structure. The junction's potential comes from a slab of 252 atoms, with about 15 Å or more of each crystal, k-points that span 57 Å or more, Fermi–Dirac occupations at 300 K and no search for lower electronic states. Each crystal's potential comes from a bulk run of its own. The plane waves fade out smoothly around 510 eV in r²SCAN, 390 eV in PBEsol and 570 eV in LAK. The conductance per area, G, is averaged over the electrons' energies at 300 K, with the atoms at rest, and is summed over 442 inequivalent k-points in r²SCAN, which the program refined. With G₁ and G₂ the perfect crystals' ballistic conductances, the specific resistance is 1/G − (1/G₁ + 1/G₂)/2, a formula that takes the arriving electrons' directions to be randomised. 1 fΩ m² is 10⁻¹⁵ Ω m². In r²SCAN, PBEsol and LAK we left out the program's second self-consistent run, at 300 K and on refined k-points.", "structure_found_by": "The clean boundary is flat, ordered and at 0 K. 429 trials on interatomic potentials, ranked by the learned potential PET-MAD, proposed its forms, at the crystal's own composition. r²SCAN relaxed the best in a periodic bicrystal, whose boundaries are about 13 Å apart, and this is the lowest that ended soundly, or the simplest that ties with it. It was then set between two perfect crystals at r²SCAN's lattice, which were held at the offset of that bicrystal's grains, and r²SCAN relaxed the 23 Å between them again, in a slab with about 7 Å or more of each.", "tests": "On 15 ordered grain boundaries in 11 conductors, 25 Å of each crystal in the slab changed the resistance by at most 0.5%. Relaxing a region about 10 Å thicker around each of those boundaries changed its resistance by at most 2%. As a second code, SIESTA with TBtrans repeated 200 of our smaller ordered boundaries in PBEsol, on the same structures and by the same formula. Of those, 95 had a guest, and 183 were drawn at random. It gave no result on 2 more. Our DFT code's whole resistance differed from SIESTA's by a median 1.3%, and by at most 20%.", "lab_check": "We found no usable measurement of the resistance of a boundary or fault in such a compound. On elemental metals' clean boundaries this method missed its lab check, as in earlier studies, since real polycrystals resisted up to several times as much.", "results": {"r²SCAN": {"specific_resistance_fOhm_m2": 1.78, "conductance_per_fOhm_m2": 0.3302, "perfect_crystal's_ballistic_conductance_per_fOhm_m2": 0.799, "percent_of_channels_reflected": 58.7, "percent_that_must_reflect_for_want_of_a_channel_at_the_same_wavevector_of_this_cell": 6.0, "program's_estimate_of_the_k_sum's_error_in_the_conductance_percent": 0.6}, "PBEsol": {"specific_resistance_fOhm_m2": 1.68, "conductance_per_fOhm_m2": 0.342, "perfect_crystal's_ballistic_conductance_per_fOhm_m2": 0.805, "percent_of_channels_reflected": 57.5, "percent_that_must_reflect_for_want_of_a_channel_at_the_same_wavevector_of_this_cell": 6.0, "program's_estimate_of_the_k_sum's_error_in_the_conductance_percent": 0.6}, "LAK": {"specific_resistance_fOhm_m2": 1.88, "conductance_per_fOhm_m2": 0.3184, "perfect_crystal's_ballistic_conductance_per_fOhm_m2": 0.794, "percent_of_channels_reflected": 59.9, "percent_that_must_reflect_for_want_of_a_channel_at_the_same_wavevector_of_this_cell": 6.0, "program's_estimate_of_the_k_sum's_error_in_the_conductance_percent": 0.6}}, "range_across_methods_as_percent_of_their_mean": 11.2, "resistivity_that_one_such_boundary_across_a_line_every_10_nm_would_add_uOhm_cm": {"r²SCAN": 17.8, "PBEsol": 16.8, "LAK": 18.8}, "copper_calculated_likewise": {"boundary": "Σ5 (210)[001] symmetric tilt boundary", "specific_resistance_fOhm_m2": {"r²SCAN": 0.142, "PBEsol": 0.14, "LAK": 0.146}, "this_boundary's_over_that": {"r²SCAN": 13, "PBEsol": 12, "LAK": 13}}, "the_boundary": {"about": "In r²SCAN, for the clean boundary in the periodic bicrystal. A bond joins unlike atoms within 2.88 Å. An atom is disturbed if its neighbours lie, as a root mean square, over a tenth of the shortest bond from their places in either grain.", "lattice_constants_A": [5.316, 5.316, 5.316], "energy_J_m2": 0.712, "excess_volume_A3_per_A2": 0.1, "repeat's_area_A2": 59.9, "the_boundary's_plane_is": "no mirror or glide plane", "disturbed_atoms_per_nm2": 43.4, "net_bonds_missing_per_nm2": 0.0, "shortest_distances_A": {"bicrystal": {"Co–Co": 2.46, "Co–Si": 2.21, "Si–Si": 2.42}, "bulk": {"Co–Co": 3.76, "Co–Si": 2.3, "Si–Si": 2.66}}}, "its_electrons": {"method": "r²SCAN", "percent_reflected_at_0.15_eV_below_the_Fermi_level_at_it_and_0.15_eV_above": [58, 59, 59], "least_and_most_Bader_charge_e": {"between_the_crystals": {"Si": [0.32, 0.64], "Co": [-1.22, -0.72]}, "in_the_lower_crystal": {"Si": 0.58, "Co": -1.16}}}, "structure": {"repeat_in_the_plane_A": [[6.5102, 0.0, 0.0], [0.0, 9.2068, 0.0]], "lower_crystal": {"fills_the_heights_below_A": 2.064, "vectors_A": [[-2.1701, -3.0689, 0.0], [4.3401, -3.0689, 0.0], [-1.085, 3.0689, 1.8793]], "atoms_A": [["Co", 1.085, 6.138, 4.883], ["Si", 2.17, 5.371, 6.762], ["Si", 4.34, 3.836, 10.521]]}, "atoms_between_A": [["Si", 2.168, 0.766, 3.005], ["Si", -0.002, 6.903, 3.008], ["Si", 4.341, 3.832, 3.009], ["Si", 4.34, 8.436, 3.005], ["Si", 2.168, 5.371, 3.008], ["Si", -0.002, 2.302, 3.009], ["Co", 2.169, 3.07, 3.003], ["Co", 0.0, -0.001, 3.004], ["Co", 4.337, 6.134, 3.005], ["Si", 1.079, 3.836, 4.878], ["Si", 5.422, 0.763, 4.882], ["Si", 3.258, 6.898, 4.891], ["Si", 3.255, 2.296, 4.877], ["Si", 1.08, 8.438, 4.886], ["Si", 5.424, 5.369, 4.882], ["Co", 1.083, 6.137, 4.886], ["Co", 5.423, 3.064, 4.89], ["Co", 3.253, -0.007, 4.878], ["Co", 2.166, 3.064, 6.749], ["Si", 2.158, 0.761, 6.75], ["Si", 2.174, 5.368, 6.762], ["Si", 0.001, 6.9, 6.773], ["Co", -0.014, -0.005, 6.767], ["Si", 6.503, 2.297, 6.775], ["Si", 4.34, 3.826, 6.772], ["Si", 4.33, 8.43, 6.763], ["Co", 4.347, 6.126, 6.775], ["Si", 3.258, 2.284, 8.601], ["Si", 1.071, 3.844, 8.613], ["Co", 3.231, -0.014, 8.636], ["Si", 5.41, 0.751, 8.646], ["Co", 1.1, 6.14, 8.655], ["Si", 1.058, 8.438, 8.648], ["Si", 5.428, 5.376, 8.652], ["Si", 3.274, 6.888, 8.66], ["Co", 5.423, 3.062, 8.675], ["Co", 2.181, 3.1, 10.454], ["Si", 2.129, 0.783, 10.466], ["Si", 4.268, 8.455, 10.514], ["Si", 2.197, 5.387, 10.535], ["Si", -0.007, 2.282, 10.535], ["Si", 0.059, 6.855, 10.542], ["Si", 4.378, 3.834, 10.542], ["Co", 6.469, 9.179, 10.567], ["Co", 4.38, 6.155, 10.592], ["Si", 3.314, 2.35, 12.22], ["Si", 5.496, 5.283, 12.286], ["Si", 1.081, 8.32, 12.294], ["Si", 1.171, 3.703, 12.369], ["Si", 5.34, 0.562, 12.404], ["Co", 3.07, 0.106, 12.41], ["Si", 3.306, 6.994, 12.436], ["Co", 1.198, 6.034, 12.507], ["Co", 5.501, 2.953, 12.554], ["Co", 2.244, 2.362, 14.226], ["Co", 4.452, 8.488, 14.273], ["Si", 0.049, 7.529, 14.343], ["Co", 6.322, 5.21, 14.371], ["Si", 2.081, 4.753, 14.377], ["Si", 4.424, 1.613, 14.409], ["Si", 4.334, 6.202, 14.486], ["Si", 2.238, 0.033, 14.493], ["Si", 0.057, 2.967, 14.56], ["Co", 1.122, 8.368, 16.187], ["Co", 3.209, 5.344, 16.213], ["Si", 1.118, 1.482, 16.237], ["Si", 3.31, 7.668, 16.237], ["Si", 3.243, 3.034, 16.245], ["Si", 5.448, 9.135, 16.245], ["Si", 1.009, 6.068, 16.266], ["Si", 5.379, 4.533, 16.314], ["Co", 5.431, 2.216, 16.325], ["Co", 2.16, 2.255, 18.104], ["Si", 0.013, 7.635, 18.119], ["Si", 2.149, 4.566, 18.134], ["Co", 4.349, 8.384, 18.124], ["Si", 4.307, 6.085, 18.133], ["Si", 2.167, 9.148, 18.127], ["Co", 6.479, 5.33, 18.145], ["Si", 4.319, 1.473, 18.166], ["Si", -0.004, 3.033, 18.179], ["Si", 3.239, 3.021, 20.005], ["Co", 3.232, 5.323, 20.013], ["Si", 3.247, 7.625, 20.006], ["Si", 1.076, 1.492, 20.007], ["Co", 1.083, 8.398, 20.003], ["Si", 1.066, 6.094, 20.018], ["Si", 5.42, 9.157, 20.018], ["Co", 5.411, 2.254, 20.031], ["Si", 5.404, 4.557, 20.03], ["Si", 4.322, 1.483, 21.901], ["Si", 2.155, 4.556, 21.897], ["Si", 6.501, 7.628, 21.887], ["Si", 2.157, 9.157, 21.898], ["Si", 6.499, 3.023, 21.903], ["Si", 4.324, 6.088, 21.895], ["Co", 4.327, 8.388, 21.893], ["Co", 2.157, 2.255, 21.889], ["Co", 6.497, 5.326, 21.902], ["Si", 1.072, 1.488, 23.77], ["Si", 5.409, 4.554, 23.774], ["Si", 3.239, 7.624, 23.771], ["Si", 5.409, 9.155, 23.772], ["Si", 3.239, 3.018, 23.772], ["Si", 1.071, 6.091, 23.776], ["Co", 1.068, 8.393, 23.775], ["Co", 5.41, 2.25, 23.777], ["Co", 3.24, 5.321, 23.776]], "upper_crystal": {"fills_the_heights_above_A": 24.716, "vectors_A": [[2.1701, -3.0689, 0.0], [4.3401, 3.0689, 0.0], [-3.2551, 0.0, 1.8793]], "atoms_A": [["Co", 4.324, -0.817, 14.38], ["Si", 5.409, -0.05, 16.259], ["Si", 7.579, 1.485, 20.018]]}}, "run_times": ["r²SCAN relaxation between two leads, in our DFT code (180 atoms): 183 s on 32 vCPUs (AMD EPYC).", "r²SCAN transmission in our DFT code, in which at least one calculation stopped for want of memory (252 atoms): 1,925 s on 32 vCPUs (Intel Xeon).", "r²SCAN transmission in our DFT code (252 atoms): 251 s on one H100.", "PBEsol transmission in our DFT code (252 atoms): 1,820 s on 32 vCPUs (AMD EPYC).", "LAK transmission in our DFT code, in which at least one calculation stopped for want of memory: 543 s on 32 vCPUs (Intel Xeon).", "LAK transmission in our DFT code (252 atoms): 313 s on one H100."]}